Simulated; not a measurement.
{"formula": "Cu2CdSnTeSe3", "space_group": "Cm", "property": "point defect", "of": {"defect": "Al on Sn's site"}, "method": {"name": "HSE06 supercell at one k-point, with the atoms held where r²SCAN+rVV10 left them after a search in PBEsol, and corrected for its size", "program": "VASP 6.6.1, with our DFT code for the band gap and the permittivities, and pydefect 0.10.1 for the correction", "known_error": "Only two deep acceptors' levels were checked, which were 0.06 and 0.13 eV deeper than measured; those tests had no host whose gap r²SCAN closes."}, "notes": ["Charges from +1 to −1 were calculated, in a supercell of 48 atoms whose images lie 11.0 Å apart. There, at one mean-value k-point, away from Γ, VASP relaxed eight defect structures with PBEsol, and then, with r²SCAN+rVV10, the best at each charge that the defect held. A relaxation stops, often at its first step in the second functional, once it is predicted to gain under 4 meV more in the first or 8 meV in the second, and that gain is counted. One that runs out of steps may have up to 50 meV left. The size correction (after Kumagai and Oba) uses a static permittivity of 13.0 to 13.8 by axis, from our DFT code's perturbation theory with r²SCAN. That functional gives this crystal next to no gap, so the permittivity is a rough one, from a coarse k-mesh that avoids the points of high symmetry.", "A shallow level's depth isn't the hybrid's own, since the model takes its mass and permittivity from the study in r²SCAN.", "The remaining notes are on the crystal's structure and ground state.", "r²SCAN+rVV10 puts Cu's and Ag's filled d levels too high, so such a compound's gap is typically 0.6 to 1.1 eV too narrow, and can close."], "caution": "Some of these results are doubtful; see the notes after them.", "values": {"host_band_gap_eV": 0.6, "stable_charges": [0, -1], "transition_levels": [{"charges": "0/-1", "above_valence_band_eV": 0.04, "below_conduction_band_eV": 0.56, "kind": "shallow acceptor"}]}, "structure": {"cell": {"a": 8.385, "b": 8.365, "c": 7.141, "beta": 125.45}, "sites": [["Cu", "4b", 0, 0.237, 0], ["Cd", "2a", 0.4948, 0, 0.4763], ["Sn", "2a", 0.98, 0, 0.4839], ["Te", "2a", 0.383, 0, 0.777], ["Se", "2a", 0.8825, 0, 0.7668], ["Se", "4b", 0.352, 0.257, 0.2074]], "relaxed_in": "r²SCAN+rVV10", "starting_structure": "a calculated one from the Open Quantum Materials Database"}, "ground_state": {"method": "r²SCAN+rVV10", "program": "our DFT code", "energy_above_hull_meV_per_atom": 21, "magnetic_order": "none"}, "repeats": [{"of": "the study of a defect in HSE06", "report": ["Our DFT code repeated one HSE06 run for each charge that counts, on the structure that was picked from VASP's runs, with its own PAW files. Counting from the valence-band top, it has (0/−1) shallow, about 0.041 eV from the valence-band top by a hydrogen-like model (shallow, about 0.039 eV from the valence-band top by a hydrogen-like model). VASP's values are in brackets. Any hydrogen-like estimate comes from our DFT code's own mass. The gap, the step from the supercell's k-point to the true valence-band top and the permittivity weren't repeated. Our DFT code's orbitals weren't examined, so VASP's runs decide which states count. A shallow level is a hydrogen-like estimate, and the search for a deeper state wasn't repeated.", "VASP finds no donor level, and the states that our DFT code repeated give none.", "The repeat doesn't remove any doubt that the notes give."], "run_times": {"this_calculation": ["Our DFT code, HSE06 single point, 2 runs (48 atoms, 1 k-point): 56 s and 76 s (charged cell) on 16 vCPUs (AMD EPYC).", "pydefect, finite-size charge corrections: 3 s on 4 vCPUs (AMD EPYC).", "Our DFT code, r²SCAN+rVV10 single point with band energies (8 atoms, 100 k-points, bands at 26 k-points): 22 s on 4 vCPUs (AMD EPYC).", "Together these used 37 vCPU-minutes."]}}], "notes_on_the_results": {"notes": ["VASP then ran HSE06 on two of the defect's structures and on the perfect cell, with the atoms held. Those are the states that were stable in r²SCAN or might become so, and the hybrid hasn't tested any other charge. The valence-band top is the perfect cell's highest level, moved by r²SCAN's step from its k-point to the true top, and the gap of 0.6 eV is HSE06's by our DFT code. Spin–orbit coupling is left out, and may narrow that gap by up to a few tenths of an eV.", "As the Fermi level rises through the gap, the defect's charge goes from 0 to −1. (0/−1) is shallow: no deeper state of its hole was found, and a hydrogen-like model with a calculated band mass of 0.53 free-electron masses binds it by roughly 0.039 eV. No positive state was found to be stable in the gap.", "Counting from the valence-band top, the study from r²SCAN+rVV10's energies, in the same gap, has (0/−1) shallow, about 0.039 eV from the valence-band top by a hydrogen-like model.", "At a charge of −1, it has 3 Se at 2.41 Å and 1 Te at 2.61 Å, where Sn had 3 Se at 2.59 Å and 1 Te at 2.76 Å.", "In HSE06 some of the charge is in a band at a charge of 0, so that state is left out.", "These further numbers aren't settled. A state at a charge of 0 isn't counted, since some of the charge is in a band. If it is counted, then by HSE06's own states, at 0 and −1, (0/−1) lies 0.17 eV above the valence-band top. The energy of so spread a hole depends on the cell. At its one k-point, the perfect crystal's highest filled level lies 0.08 eV below the valence-band top, and the hole gains up to 0.11 eV by exchange with itself.", "With so narrow a gap in r²SCAN the bands are far from parabolic, so the band mass is rough, and so is a shallow level's depth. Only the nearest neighbours are listed, so longer bonds may be left out.", "In r²SCAN+rVV10 the crystal's bands meet or nearly do, so its step to the valence-band top is rough."]}, "run_times": {"this_property": ["Our DFT code, r²SCAN single point (8 atoms, 48 k-points): 13 s on 4 vCPUs (AMD EPYC).", "Our DFT code, r²SCAN single point (8 atoms, 420 k-points): 29 s on 16 vCPUs (AMD EPYC).", "Our DFT code, r²SCAN single point with band energies (8 atoms, 245 k-points, bands at 334 k-points): 28 s on 16 vCPUs (AMD EPYC).", "Our DFT code, r²SCAN single point with band energies, 3 runs (8 atoms): from 28 s (100 k-points, bands at 4 k-points) to 79 s (245 k-points, bands at 5 k-points) on 4 vCPUs, summing to 2.7 min.", "Our DFT code, HSE06 single point with band energies, 2 runs (8 atoms, 75 k-points): 2.2 min (bands at 3 k-points) and 2.6 min (bands at 5 k-points) on 16 vCPUs (AMD EPYC).", "Our DFT code, HSE06 single point (8 atoms, 75 k-points): 1.7 min on 16 vCPUs (AMD EPYC).", "Our DFT code, r²SCAN DFPT permittivity and Born charges with their ground state (8 atoms, 45 k-points): 8.8 min on 4 vCPUs (Intel Xeon 6975P-C).", "Our DFT code, r²SCAN DFPT Γ-point phonons with their ground state (8 atoms, 45 k-points): 36 min on 4 vCPUs (AMD EPYC 9R45).", "pydefect, finite-size charge corrections, 8 runs: 2 to 3 s each on 4 vCPUs, summing to 20 s.", "Its runs, timed or not, include those on the perfect crystal, and the semilocal search for the defect's structures."]}}